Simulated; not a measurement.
{"formula": "Sc6ZnSb2", "space_group": "P-62m", "property": "plasma frequency and Fermi velocity", "method": {"name": "r²SCAN", "program": "The DFT code and BoltzTraP2 26.3.1", "known_error": "In our tests on 28 metals, its plasma frequencies missed the measured ones by 13% in the median and were mostly too high, most of all in the magnets Fe and FeSn, at 1.7 and 2.6 times the measured."}, "notes": ["BoltzTraP2 interpolated the bands from 108 irreducible k-points. The sums over the Fermi surface are at 300 K, without spin–orbit coupling. The plasma frequency is Drude's, unscreened. All electrons are taken to have one mean free path λ, which isn't calculated. Correlations that make electrons heavier are left out.", "These are the figures of the magnetic order that is given, and can change much with that order.", "The remaining notes are on the crystal's structure and ground state.", "r²SCAN can give a metal moments that are too large, or that the real one lacks, and can choose the wrong order."], "values": {"plasma_frequency_eV": 1.64, "rms_fermi_velocity_1e5_m_per_s": 2.19, "resistivity_times_mean_free_path_1e-16_ohm_m2": 43.7, "lowest_plasma_frequency_eV": 1.35, "highest_plasma_frequency_eV": 2.11, "resistivity_times_mean_free_path_along_best_axis_1e-16_ohm_m2": 27.5, "resistivity_times_mean_free_path_along_worst_axis_1e-16_ohm_m2": 61.9, "spin_polarisation_of_current_percent": 51}, "structure": {"cell": {"a": 7.624, "c": 4.086}, "sites": [["Sc", "3f", 0.4059, 0, 0], ["Sc", "3g", 0.7598, 0, 0.5], ["Zn", "1a", 0, 0, 0], ["Sb", "2d", "1/3", "2/3", 0.5]], "relaxed_in": "r²SCAN", "starting_structure": "a calculated one from the Alexandria database"}, "ground_state": {"method": "r²SCAN", "program": "dft", "energy_above_hull_meV_per_atom": 22, "magnetic_order": "ferromagnetic"}, "notes_on_the_results": {"notes": ["The plasma frequency is 1.35 eV in the ab plane and 2.11 along c, with a root mean square of 1.64.", "The resistivity times λ is 61.9 × 10⁻¹⁶ Ω m² in the ab plane and 27.5 along c, with a harmonic mean of 43.7.", "The mean plasma frequency is 1.43 eV for the majority spin and 0.81 eV for the minority spin, which add in squares. In these sums the two spins have 0.37 and 0.12 states per eV and atom, with root-mean-square velocities of 2.20 and 2.16 × 10⁵ m/s. With one relaxation time, the current's spin polarisation is 51%, in favour of the majority spin."]}, "run_times": {"this_property": ["r²SCAN single point with band energies, 3 runs (9 atoms, 576 k-points, spin-polarised): from 27 s (bands at 108 k-points) to 55 s (bands at 320 k-points) on 16 vCPUs (AMD EPYC), summing to 1.9 min.", "BoltzTraP2, band interpolation and Boltzmann transport, 2 runs (9 atoms, 13 bands): 5 s (49 irreducible k-points) and 5 s (108 irreducible k-points) on 4 vCPUs (AMD EPYC).", "Together these used 30 vCPU-minutes."]}}